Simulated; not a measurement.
{"formula": "InGa3O6", "space_group": "P-1", "property": "point defect", "of": {"defect": "Cl on O's site", "site": ["O", "2i", 0.2392, 0.3233, 0.4042]}, "method": {"name": "HSE06 supercell at one k-point, with the atoms held where r²SCAN left them after a search in PBEsol, and corrected for its size", "program": "VASP 6.6.1, with our DFT code for the band gap and the permittivities, and pydefect 0.10.1 for the correction", "known_error": "Twenty donors' levels were 0.13 eV from measured ones on average, but the eight deeper than 0.1 eV were 0.3 off and the worst 1.2."}, "notes": ["Charges from +1 to −1 were calculated, in a supercell of 80 atoms whose images lie 9.7 Å apart. There, at one mean-value k-point, away from Γ, VASP relaxed ten defect structures with PBEsol, and then, with r²SCAN, the best at each charge that the defect held. A relaxation stops, often at its first step in the second functional, once it is predicted to gain under 4 meV more in the first or 8 meV in the second, and that gain is counted. One that runs out of steps may have up to 50 meV left. The size correction (after Kumagai and Oba) uses a static permittivity of 9.4 to 12.1 by axis. Of three sites it is on the one that is lowest at a charge of +1, by 0.44 and 0.65 eV in PBEsol. Its other charges were started only there, and on another site its levels may differ. Of the six sites that O has, only three were calculated.", "A DX centre isn't ruled out, since the search has missed that deep state of charge −1 in other such donors. Only the nearest neighbours are listed, so longer bonds may be left out.", "The remaining notes are on the crystal's structure and ground state.", "The gap in r²SCAN is typically 20 to 30% too narrow, by our tests."], "caution": "Some of these results are doubtful; see the notes after them.", "structure": {"cell": {"a": 6.289, "b": 6.498, "c": 6.677, "alpha": 72, "beta": 61.95, "gamma": 75.79}, "sites": [["In", "2i", 0.0768, 0.3118, 0.195], ["Ga", "2i", 0.1081, 0.1729, 0.7089], ["Ga", "2i", 0.4052, 0.8117, 0.2941], ["Ga", "2i", 0.4222, 0.6883, 0.8169], ["O", "2i", 0.0628, 0.6664, 0.0614], ["O", "2i", 0.1295, 0.9665, 0.2635], ["O", "2i", 0.2392, 0.3233, 0.4042], ["O", "2i", 0.3013, 0.6778, 0.6035], ["O", "2i", 0.3683, 0.0101, 0.7688], ["O", "2i", 0.4555, 0.3527, 0.9321]], "relaxed_in": "r²SCAN", "starting_structure": "an ordered model of a disordered alloy, made by putting other elements into a structure from the Materials Project or the Crystallography Open Database and relaxing it with the learned potential PET-OMat"}, "values": {"host_band_gap_eV": 3.76, "stable_charges": [1, 0], "transition_levels": [{"charges": "+1/0", "above_valence_band_eV": 3.73, "below_conduction_band_eV": 0.03, "kind": "shallow donor"}]}, "ground_state": {"method": "r²SCAN", "program": "our DFT code", "energy_above_hull_meV_per_atom": 12, "magnetic_order": "none"}, "notes_on_the_results": {"notes": ["VASP then ran HSE06 on two of the defect's structures and on the perfect cell, with the atoms held. Those are the states that were stable in r²SCAN or might become so, and the hybrid hasn't tested any other charge. The valence-band top is the perfect cell's highest level, moved by r²SCAN's step from its k-point to the true top, and the gap of 3.8 eV is HSE06's by our DFT code.", "As the Fermi level rises through the gap, the defect's charge goes from +1 to 0. (+1/0) is shallow: no deeper state of its electron was found, and a hydrogen-like model with a calculated band mass of 0.25 free-electron masses binds it by roughly 0.03 eV. No negative state was found to be stable in the gap.", "Counting from the valence-band top, the study from r²SCAN's energies, in the same gap, has (+1/0) shallow, about 0.03 eV from the conduction-band bottom by a hydrogen-like model.", "At a charge of +1, it has 2 Ga at 2.30 to 2.46 Å and 1 In at 2.51 Å, where O had 2 Ga at 1.83 to 1.94 Å and 1 In at 2.11 Å, and lies 0.4 Å off the site.", "In HSE06 some of the charge is in a band at a charge of 0, so that state is left out.", "These further numbers aren't settled. A state at a charge of 0 isn't counted, since some of the charge is in a band. If it is counted, then by HSE06's own states, at +1 and 0, (+1/0) lies 0.71 eV inside the conduction band. The energy of so spread an electron depends on the cell. At its one k-point, the perfect crystal's lowest empty level lies 0.97 eV above the conduction-band bottom, and the electron gains up to 0.14 eV by exchange with itself.", "A shallow level's depth isn't the hybrid's own, since the model takes its mass and permittivity from the study in r²SCAN. HSE06 often makes so wide a gap too narrow, by a few tenths of an eV or, in the widest, by over 2 eV, so levels may lie further from one edge or both than is given, and one just inside the true gap may be missed."]}, "run_times": {"this_property": ["Our DFT code, r²SCAN single point (20 atoms, 48 k-points): 10 s on 4 vCPUs (AMD EPYC).", "Our DFT code, HSE06 single point with band energies (20 atoms, 48 k-points, bands at 3 k-points): 2.9 min on 16 vCPUs (AMD EPYC).", "Our DFT code, r²SCAN single point with band energies (20 atoms, 100 k-points, bands at 4 k-points): 9 s on 16 vCPUs (AMD EPYC).", "Our DFT code, r²SCAN DFPT Γ-point phonons, permittivity and Born charges with their ground state (20 atoms, 80 k-points, 80-point k-mesh for the density and further k-points of its own for the field's response): 2.5 min on 16 vCPUs (AMD EPYC).", "pydefect, finite-size charge corrections, 10 runs: 2 to 3 s each on 4 vCPUs (AMD EPYC), summing to 27 s.", "Its runs, timed or not, include those on the perfect crystal, and the semilocal search for the defect's structures."]}}